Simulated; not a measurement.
{"formula": "BaCrO4", "space_group": "Pnma", "property": "the elastic constants, and the bulk, shear and Young's moduli, in a hybrid", "method": {"name": "small strains in a hybrid, starting from the crystal as relaxed in PBE0", "program": "dft", "run_in": "PBE0", "as_run": ["The DFT code strained the relaxed crystal in PBE0. Its stresses are corrected for a coarse k-mesh by runs of r²SCAN."], "by_quantity": ["elastic constant C₁₁, elastic constant C₁₂, elastic constant C₁₃, elastic constant C₃₃, elastic constant C₄₄, elastic constant C₆₆: PBE0; from a calculation that gave no moduli"], "in_general": "The crystal is strained slightly along each independent direction, in the hybrid that relaxed it and its own magnetic order. Each cell's atoms are relaxed on a coarse k-mesh, and r²SCAN's change of stress on a fine one corrects for that, except in a magnetic or correlated insulator, or where a strain nearly closes r²SCAN's gap. The moduli are Hill's means at 0 K. The DFT code relaxes the crystal and each strained cell's atoms, and gives the stresses. Our own scripts combine them and fit the constants."}, "notes": ["The DFT code strained the relaxed crystal in PBE0. Its stresses are corrected for a coarse k-mesh by runs of r²SCAN."], "values": {"bulk_modulus_in_GPa": null, "shear_modulus_in_GPa": null, "Young's_modulus_in_GPa": null}, "structure": {"cell": {"a": 9.079, "b": 5.601, "c": 7.35}, "sites": [["Ba", "4c", 0.1833, 0.25, 0.1549], ["Cr", "4c", 0.0575, 0.25, 0.692], ["O", "4c", 0.1799, 0.25, 0.5323], ["O", "4c", 0.3917, 0.25, 0.8868], ["O", "8d", 0.0809, 0.0133, 0.8187]], "relaxed_in": "PBE0", "starting_structure": "a calculated one from the Materials Project"}, "notes_on_the_results": {"notes": ["Elastic constants in GPa (atoms relaxed under strains of about 1%, x along a and y in the plane of a and b): C₁₁ = 83.7, C₁₂ = 40.1, C₁₃ = 40.6, C₂₂ = 64.3, C₂₃ = 24.1, C₃₃ = 99.2, C₄₄ = −3.6, C₅₅ = 27.0, C₆₆ = 13.0.", "The crystal is mechanically unstable, and has no moduli: the strain ε₄ lowers its energy."], "on_the_method": {"caveats": ["The crystal is mechanically unstable, and has no moduli: the strain ε₄ lowers its energy."]}}, "run_times": {"this_calculation": ["r²SCAN relaxation in a fixed cell for the elastic constants, 7 runs (24 atoms, 48 k-points): from 48 s to 2.5 min (both of those: 8 steps) on 16 vCPUs, summing to 10 min.", "PBE0 relaxation in a fixed cell for the elastic constants, 6 runs (24 atoms, 12 k-points): from 3.5 min (5 steps) to 16 min (7 steps) on 16 vCPUs, summing to 58 min.", "r²SCAN single point for the elastic constants, 12 runs (24 atoms): from 9 s (12 k-points) to 29 s (48 k-points) on 4 vCPUs, summing to 3.0 min.", "Together these used 18 vCPU-hours."]}}